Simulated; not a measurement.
{"formula": "RaLaBr5", "space_group": "C2/c", "property": "relaxed structure and formation energy", "method": {"name": "r²SCAN+rVV10", "program": "dft", "known_error": "On compounds with a large volume per atom in our tests, it missed measured formation enthalpies by 0.06 eV per atom and volumes by 1.7% on average."}, "notes": ["A learned potential took the relaxation's first steps, and DFT finished it. No distortion of lower symmetry was looked for, except any that an order of spins or orbitals brings, so the crystal may be unstable against one.", "The values with spin–orbit coupling rest on a further run, with no atom moved. All the others leave it out.", "The hull is built from a list of measured and predicted phases of these elements, in the same method. Most of those were relaxed by a learned potential and then loosely by DFT, which in a few left the potential's cell as it was.", "A label such as Br1 counts that element's sites, in the structure's order.", "The formation energy is relative to bcc Ra, double hcp La and solid Br₂.", "Rough estimates, from structures that learned potentials relaxed, put some other structures of this formula higher, and DFT didn't calculate them.", "Nearly all the compounds of Ra from which the hull is built are copies of like elements' compounds, so a missing competing phase is likelier than usual.", "Radium has no stable isotope, so this crystal is radioactive.", "The gap of a halide in r²SCAN+rVV10 is typically 25 to 35% too narrow, by our tests.", "With spin–orbit coupling a gap in r²SCAN+rVV10 is usually too narrow, so it needn't be nearer the real one than the gap without."], "values": {"formation_energy_eV_per_atom": -2.391, "energy_above_hull_meV_per_atom": 1, "cohesive_energy_eV_per_atom": 4.29, "band_gap_eV": 3.6, "gap_is_direct": false, "least_direct_gap_eV": 3.63, "density_g_per_cm3": 5.56, "volume_Å3_per_atom": 32.61, "magnetic_order": "none", "formation_energy_with_spin_orbit_eV_per_atom": -2.386, "band_gap_with_spin_orbit_eV": 3.46, "least_direct_gap_with_spin_orbit_eV": 3.48, "dimensions_of_bonding": 3, "is_polar": false, "nearest_neighbours_Å": {"La–Br": 3.0, "Ra–Br": 3.41}, "neighbours": {"Ra": "10 Br at 3.41 to 3.79 Å", "La": "8 Br at 3.00 to 3.17 Å [LaBr₈ square antiprism]", "Br1": "2 La at 3.17 Å (140° apart) and 2 Ra at 3.79 Å", "Br2": "1 La at 3.03 Å and 3 Ra (1 at 3.41, 1 at 3.45 and 1 at 3.53 Å)", "Br3": "2 La at 3.00 and 3.06 Å (109° apart) and 1 Ra at 3.42 Å"}, "lowest_mixture_of_other_formulas": [{"formula": "Ra9La5Br33", "space_group": "P-1", "share_of_atoms": 0.746, "formation_energy_eV_per_atom": -2.423, "structure_is_by_analogy": true}, {"formula": "LaBr3", "space_group": "P6_3/m", "share_of_atoms": 0.254, "formation_energy_eV_per_atom": -2.301, "structure_is_from": "the Materials Project"}], "energy_above_that_mixture_meV_per_atom": 1}, "structure": {"cell": {"a": 5.954, "b": 20.851, "c": 7.363, "beta": 92.87}, "sites": [["Ra", "4e", 0, 0.1728, 0.25], ["La", "4e", 0, 0.4216, 0.25], ["Br", "4e", 0, 0.8694, 0.25], ["Br", "8f", 0.0069, 0.3085, 0.9927], ["Br", "8f", 0.2489, 0.4664, 0.6007]], "relaxed_in": "r²SCAN+rVV10", "before_relaxation": {"source": "a guess, made by putting other elements into another crystal's structure, with its cell estimated from like compounds, by learned potentials and a fit to DFT's volumes", "space_group": "C2/c", "cell": {"a": 5.966, "b": 21.021, "c": 7.445, "beta": 93.6}, "sites": [["Ra", "4e", 0, 0.1709, 0.25], ["La", "4e", 0, 0.4213, 0.25], ["Br", "4e", 0, 0.8702, 0.25], ["Br", "8f", 0.0047, 0.3072, 0.9937], ["Br", "8f", 0.2474, 0.4671, 0.5977]]}}, "notes_on_the_results": {"notes": ["Through its 10 Br, Ra shares faces with 2 La, edges with 6 Ra and 3 La, and corners with 2 Ra and 2 La. Through its 8 Br, La shares faces with 2 Ra, edges with 3 Ra and 2 La, and corners with 2 Ra and 2 La.", "The relaxed crystal is itself among the listed phases, one built by analogy with a form of BaLaBr₅.", "No moments survive from a start with parallel spins.", "The band gap is indirect, from Γ to the zone-boundary point k = (0.5, 0.5, 0). The least direct gap lies at Γ. Here k is in the reciprocal axes of the conventional cell."]}, "run_times": {"relaxation_and_ground_state": ["The learned potential PET-MAD, first guess at the structure, which DFT may not use (14 atoms): 12 s on 4 vCPUs (Intel Xeon).", "r²SCAN+rVV10 single point, 2 runs (14 atoms): 21 s (15 k-points) and 61 s (24 k-points, spin-polarised) on 4 vCPUs (AMD EPYC).", "r²SCAN+rVV10 single point (14 atoms, 80 k-points): 22 s on 16 vCPUs (Intel Xeon).", "r²SCAN+rVV10 relaxation (14 atoms, 24 k-points, 5 steps): 77 s on 16 vCPUs (Intel Xeon).", "r²SCAN+rVV10 single point with band energies, 2 runs (14 atoms, 24 k-points): 10 s (bands at 32 k-points) and 24 s (bands at 81 k-points) on 16 vCPUs.", "r²SCAN+rVV10+SOC single point with band energies, 2 runs (14 atoms, 15 k-points): 64 s (bands at 12 k-points) and 7.5 min (with a search for the band edges over many further k-points) on 16 vCPUs.", "Together these used 3.0 vCPU-hours."]}}